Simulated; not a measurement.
{"formula": "K2Ca2AsP", "space_group": "P4mm", "property": "band gap", "method": {"name": "HSE06, without phonons or spin–orbit coupling, but for the values that name the coupling", "program": "dft", "known_error": "In our tests on 150 semiconductors to which it gave 1 to 4 eV, HSE06 missed the measured gap by 0.3 eV on average, and was up to about 1 eV too narrow in ionic ones."}, "structure": {"cell": {"a": 5.028, "c": 7.541}, "sites": [["K", "1a", 0, 0, 0], ["K", "1b", 0.5, 0.5, 0.2468], ["Ca", "2c", 0.5, 0, 0.6295], ["As", "1a", 0, 0, 0.4303], ["P", "1b", 0.5, 0.5, 0.8143]], "relaxed_in": "r²SCAN+rVV10", "starting_structure": "a calculated one from the Open Quantum Materials Database"}, "values": {"band_gap_eV": 2.3, "gap_type": "indirect", "valence_top_at": "M", "conduction_bottom_at": "Γ", "least_direct_gap_eV": 2.44, "least_direct_gap_at": "Γ", "band_gap_with_spin_orbit_eV": 2.29}, "ground_state": {"method": "r²SCAN+rVV10", "program": "dft", "energy_above_hull_meV_per_atom": 1, "band_gap_eV": 2.06, "magnetic_order": "none"}, "notes_on_the_results": {"notes": ["The gap with spin–orbit coupling is HSE06's, less the 0.01 eV that the coupling takes from the gap in r²SCAN on this structure."]}, "run_times": {"this_property": ["HSE06 single point with band energies (6 atoms, 75 k-points, bands at 6 k-points): 16 s on 16 vCPUs (Intel Xeon).", "r²SCAN single point, 2 runs (6 atoms): 9 s (75 k-points) and 12 s (192 k-points) on 4 vCPUs (Intel Xeon).", "r²SCAN single point with band energies, 2 runs (6 atoms, 75 k-points): 5 s (bands at 6 k-points) and 9 s (bands at 39 k-points) on 4 vCPUs (Intel Xeon).", "r²SCAN+SOC single point with band energies (6 atoms, 75 k-points, with a search for the band edges over many further k-points): 21 s on 16 vCPUs (Intel Xeon).", "Together these used 12 vCPU-minutes.", "Of these, the runs added for a study of the band edges with spin–orbit coupling (methods run: r²SCAN, r²SCAN+SOC) used 7.9 vCPU-minutes.", "A calculation may also rest on runs that weren't added for it."]}}